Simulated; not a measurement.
{"formula": "Sc2NiIrIn4", "space_group": "Amm2", "property": "Bader charges", "method": {"name": "r²SCAN, with Bader's analysis of the density", "program": "our DFT code", "known_error": "In our tests on over 100 crystals, our DFT code's and VASP's mean charges of an element differed by 0.01 e in the median, and by about 0.3 e at most, in perchlorates, where our DFT code's match a calculation with all the electrons."}, "notes": ["Sites are numbered by element in the order of the structure's list, and are given only where an element's atoms differ by 0.05 e or more.", "A Bader charge is not an oxidation state: in a salt it's usually smaller, and in an alloy it also counts how the atoms share the space.", "Our own script averages the atoms' charges, and gives any maximum of the density on a bond between two like atoms of a non-metal or metalloid to those atoms.", "Electrons between the atoms, as in an electride, count as an atom's unless the density has a maximum there.", "The values leave out spin–orbit coupling."], "structure": {"cell": {"a": 7.629, "b": 4.163, "c": 9.93}, "sites": [["Sc", "2a", 0, 0, 0], ["Sc", "2b", 0.5, 0, 0.1432], ["Ni", "2a", 0, 0, 0.2833], ["Ir", "2b", 0.5, 0, 0.8459], ["In", "4c", 0.1925, 0, 0.7078], ["In", "4c", 0.2909, 0, 0.427]], "relaxed_in": "r²SCAN", "starting_structure": "a calculated one from the Open Quantum Materials Database"}, "values": {"mean_charges_e": {"Sc": 1.56, "Ni": -0.99, "Ir": -1.8, "In": -0.08}, "charges_of_unlike_sites_e": {"Sc1": 1.52, "Sc2": 1.61, "In1": -0.13, "In2": -0.03}, "mean_basin_volumes_Å3": {"Sc": 12.6, "Ni": 18.0, "Ir": 26.2, "In": 22.1}}, "ground_state": {"method": "r²SCAN", "program": "our DFT code", "energy_above_hull_meV_per_atom": 50, "magnetic_order": "none"}, "run_times": {"this_property": ["Our DFT code, r²SCAN single point with Bader charges (8 atoms, 600 k-points): 50 s on 4 vCPUs (AMD EPYC)."]}}